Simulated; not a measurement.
{"formula": "Cs5InCl6", "space_group": "C2/m", "property": "band gap", "method": {"name": "HSE06, without phonons or spin–orbit coupling, but for the values that name the coupling", "program": "dft"}, "notes": ["Coordinates of k are in the reciprocal axes of the conventional cell."], "values": {"band_gap_eV": 4.89, "gap_type": "direct", "valence_top_at": "zone-boundary point k = (0, 0, 0.5)", "conduction_bottom_at": "zone-boundary point k = (0, 0, 0.5)", "least_direct_gap_eV": 4.89, "band_gap_with_spin_orbit_eV": 4.83}, "structure": {"cell": {"a": 8.357, "b": 14.467, "c": 8.351, "beta": 109.53}, "sites": [["Cs", "2a", 0, 0, 0], ["Cs", "4g", 0, 0.3301, 0], ["Cs", "4h", 0, 0.1656, 0.5], ["In", "2d", 0, 0.5, 0.5], ["Cl", "4i", 0.2641, 0, 0.7441], ["Cl", "8j", 0.2387, 0.341, 0.7403]], "relaxed_in": "r²SCAN+rVV10", "starting_structure": "a calculated one from the Alexandria database"}, "ground_state": {"method": "r²SCAN+rVV10", "program": "dft", "energy_above_hull_meV_per_atom": 73, "band_gap_eV": 4.26, "magnetic_order": "none"}, "notes_on_the_results": {"notes": ["The gap with spin–orbit coupling is HSE06's, less the 0.06 eV that the coupling takes from the gap in r²SCAN on this structure."], "on_the_method": {"known_error": "In our tests on ten ionic halides to which it gave 4 to 6 eV, HSE06 was 1.1 to 2.6 eV narrower than the measured band gap."}}, "run_times": {"this_property": ["HSE06 single point with band energies (12 atoms, 18 k-points, bands at 9 k-points): 24 s on 16 vCPUs (Intel Xeon).", "r²SCAN single point (12 atoms, 3×3×3 k-mesh): 9 s on 4 vCPUs (Intel Xeon).", "r²SCAN single point (12 atoms, 100 k-points): 10 s on 16 vCPUs (Intel Xeon).", "r²SCAN single point with band energies, 2 runs (12 atoms, 3×3×3 k-mesh): 6 s (bands at 34 k-points) and 21 s (bands at 75 k-points) on 16 vCPUs (Intel Xeon).", "r²SCAN single point with band energies (12 atoms, 3×3×3 k-mesh, bands at 17 k-points): 17 s on 4 vCPUs (Intel Xeon).", "r²SCAN+SOC single point with band energies (12 atoms, 3×3×3 k-mesh, with a search for the band edges over many further k-points): 9 s on 16 vCPUs (Intel Xeon).", "Together these used 20 vCPU-minutes.", "Of these, the runs added for a study of the band edges with spin–orbit coupling (methods run: r²SCAN, r²SCAN+SOC) used 14 vCPU-minutes.", "A calculation may also rest on runs that weren't added for it."]}}